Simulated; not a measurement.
{"material": "amorphous SiO₂/largely crystalline HfO₂ with an oxide layer of Tb", "family": "dipole layers between amorphous silica and largely crystalline hafnia", "design": {"dopant": "Tb", "codopant": null, "share": 50}, "added_cations_1e14_per_cm2": {"Tb": 7.26}, "method": "Learned potentials made this structure. NEP89 quenched the two films, and PET-MAD relaxed them, and then, with every mass set to 25 u, melted the middle of the stack at 5000 K, held it at 3200 K for 4.5 ps, cooled it to 1400 K in 9 ps and then to 100 K, and relaxed it. r²SCAN in our DFT code at 500 eV (PAW, Γ point, dipole correction) then relaxed it for up to 12 steps, towards 0.12 eV/Å. Atoms tagged 0 stayed where the potentials put them, and those tagged 2 moved as one body. The undoped stacks' and crystalline oxides' values were calculated beforehand in our DFT code, with the same PAW files. A threshold shift is the vacuum step of a blank, which is the same stack with a layer of HfO₂, less this stack's. The learned potential is poor for open 4f shells, so it melted Y in place of Tb, and only the DFT relaxation tells the two apart. There Tb is trivalent, with its 4f electrons held in the core, so their levels are left out of the gap.", "check_against_measurements": "This method missed its check: for six elements, differences between mean shifts were 0.32 V off, where 0.25 was allowed and predicting no change gives 0.44. That supports a large change's direction, and not its size. The other quantities are unchecked. No measured shift was compared for Tb.", "limits": "There is no silicon channel, gate metal or fixed charge, and the layer was put at the interface by hand. The potentials have no explicit long-range electrostatics. PET-MAD's energies favour large dipoles more than r²SCAN's do, so it probably exaggerates differences between layers. The slab's free faces can set its gap. The melt's height is fixed by an assumed volume for each oxide, which the added thickness mostly repeats.", "note": "This is one small glass. Its step scatters from glass to glass by 0.6 to 1.2 V, depending on the layer, so only the mean of many is a prediction. A state's shares are as our DFT code divides it among the atoms, and another division would give other shares.", "caution": "Some of these results are doubtful; see the notes after them.", "zero_of_the_shifts": "The blank only adds HfO₂ to HfO₂, which should shift nothing, yet its vacuum step lies 0.26 ± 0.05 V from that of the stack with no layer, for an unknown cause. So the zero of these shifts is unsure by about that much, and those from the blank were mostly more negative than the measured ones.", "threshold_shift_of_all_cells_V": {"mean": -0.387, "standard_error": 0.08, "cells": 128, "mean_from_the_stack_with_no_layer": -0.123}, "r2SCAN": {"vacuum_step_hafnia_less_silica_eV": -1.959, "slab_gap_eV": 3.828, "highest_filled_state_shares": {"O": 0.95, "Si": 0.03, "Hf": 0.0, "Tb": 0.01}, "lowest_empty_state_shares": {"O": 0.4, "Si": 0.0, "Hf": 0.6, "Tb": 0.0}, "threshold_shift_V": 0.284, "largest_force_left_eV_per_angstrom": 0.343, "dopants": {"Tb": {"effective_coordination_number": 5.12, "oxygen_bond_angstrom": 2.272, "share_of_its_oxygens_on_Si": 0.43, "share_of_its_oxygens_on_Hf": 0.63}}, "Si_O_Si_bridges": 41, "oxygens_on_one_Si": 14, "O_O_bonds": 0}, "structure_from_the_learned_potentials": {"cell_angstrom": [10.5, 10.5, 30.0], "elements": "O O O Si O O O Si Si Si O O O O Si O O O O O O O O O O Si Si O O O Si Si O Si O O Si O O O Si Si Si O Si O O Si O O O O O O O O Si O Si O O Si Si O Si O Si Si O Si O O O Hf O O Hf O O Hf O O O Hf O O Hf Hf Hf O O Hf Hf O O O Hf Hf O O O O O O O Hf O Hf Hf Hf O O O O O O O Hf O O Hf O O Hf O Hf O O O Hf Hf O Hf O O O O O O O O Hf Hf O O Tb O O O Tb Tb Tb O Tb O O O O Tb O Tb O O Tb", "tags": "10011101101011011000001010011010111000100000101001110010001011000011011122122111111212222111221121222212211112121222111122112111111121211222212111111111111111111111", "positions_angstrom": [[9.056, 0.812, 17.081], [8.244, 7.063, 5.448], [1.873, 1.411, 7.267], [3.136, 4.056, 12.305], [0.78, 7.004, 12.799], [2.265, 6.395, 10.502], [1.326, 9.439, 7.536], [7.089, 6.442, 11.132], [9.81, 2.571, 9.922], [7.905, 9.722, 8.743], [7.068, 2.811, 12.721], [9.821, 8.393, 6.726], [8.355, 6.891, 11.978], [2.951, 5.588, 12.799], [4.308, 3.884, 6.656], [2.346, 0.528, 12.072], [5.66, 3.197, 10.45], [9.495, 9.501, 9.073], [7.973, 9.884, 5.532], [5.726, 4.216, 5.933], [7.394, 2.097, 5.8], [3.8, 10.243, 7.761], [0.041, 1.206, 13.147], [7.485, 3.846, 7.849], [7.412, 5.912, 9.62], [7.238, 3.66, 6.236], [0.405, 1.994, 7.016], [2.046, 3.017, 12.903], [3.86, 0.835, 19.117], [1.698, 5.361, 8.003], [6.139, 9.254, 11.309], [2.68, 9.256, 8.384], [3.23, 3.928, 10.695], [3.083, 9.743, 11.394], [0.693, 2.372, 10.806], [7.784, 0.582, 7.862], [1.443, 4.853, 6.472], [3.001, 4.612, 5.962], [4.604, 3.624, 12.94], [8.394, 4.509, 5.458], [8.338, 4.94, 8.707], [3.43, 1.327, 7.656], [1.965, 6.646, 8.942], [0.536, 7.417, 8.999], [10.207, 4.421, 15.951], [4.382, 4.26, 8.26], [9.324, 4.139, 9.747], [0.031, 8.687, 8.129], [7.431, 8.528, 7.704], [2.399, 9.632, 9.93], [4.675, 9.973, 11.266], [6.935, 9.719, 12.619], [0.649, 3.451, 6.379], [0.347, 5.81, 5.669], [6.99, 9.823, 10.034], [4.195, 2.248, 6.569], [9.213, 5.822, 5.984], [9.158, 5.789, 7.611], [5.961, 3.682, 11.962], [9.852, 1.128, 6.136], [6.382, 5.228, 11.972], [8.867, 8.511, 16.258], [8.248, 0.815, 6.308], [3.086, 7.684, 8.323], [8.273, 8.459, 6.289], [10.147, 2.132, 8.411], [2.177, 6.869, 12.066], [4.279, 3.351, 9.606], [3.798, 1.894, 9.128], [1.252, 1.747, 12.197], [2.902, 8.335, 12.198], [5.99, 7.649, 11.079], [9.197, 1.075, 22.277], [5.274, 9.911, 22.977], [1.762, 7.319, 18.823], [4.0, 2.769, 24.175], [5.473, 6.232, 22.665], [5.569, 9.334, 20.711], [10.363, 5.703, 20.611], [8.959, 4.263, 19.871], [0.347, 3.966, 18.962], [5.092, 0.09, 16.149], [3.274, 2.596, 16.518], [2.893, 7.794, 23.921], [9.69, 8.974, 14.906], [1.105, 4.445, 22.482], [5.367, 2.699, 22.635], [7.827, 1.032, 23.813], [0.436, 6.441, 22.465], [6.853, 0.792, 18.492], [9.598, 7.988, 21.76], [5.622, 0.752, 19.987], [2.653, 4.448, 23.784], [3.454, 9.749, 24.37], [7.071, 4.407, 19.174], [7.235, 6.934, 21.637], [0.035, 2.643, 22.742], [1.69, 3.297, 17.515], [6.072, 8.18, 23.466], [6.922, 6.019, 24.162], [3.859, 4.352, 22.139], [6.388, 4.417, 22.258], [5.209, 4.92, 17.673], [8.787, 9.553, 23.775], [1.199, 8.39, 23.012], [3.334, 0.481, 17.042], [1.423, 2.533, 20.993], [3.24, 7.786, 20.156], [5.077, 4.488, 19.585], [8.048, 7.654, 23.336], [8.25, 1.372, 14.732], [9.196, 2.702, 24.294], [8.203, 9.226, 19.7], [1.522, 2.778, 24.347], [1.624, 6.203, 24.226], [1.177, 0.786, 22.806], [6.243, 2.709, 16.007], [7.25, 5.629, 17.334], [3.721, 6.795, 15.867], [9.01, 3.882, 21.936], [10.284, 9.882, 22.213], [3.927, 7.822, 22.263], [0.094, 10.32, 20.196], [8.963, 0.521, 18.987], [6.211, 0.089, 24.552], [6.863, 7.778, 19.84], [2.479, 9.476, 20.672], [3.627, 8.951, 17.739], [0.314, 2.863, 16.023], [7.025, 0.91, 16.327], [1.647, 4.527, 20.424], [8.514, 6.94, 16.055], [7.959, 4.345, 23.66], [3.046, 4.136, 19.037], [6.49, 0.97, 22.248], [2.184, 6.398, 21.187], [1.904, 10.117, 15.987], [6.721, 2.784, 24.143], [9.352, 6.078, 23.672], [3.877, 0.972, 22.299], [4.078, 6.06, 24.184], [2.008, 0.816, 20.123], [2.752, 1.168, 23.945], [8.418, 6.467, 19.025], [8.888, 2.284, 19.737], [9.441, 6.946, 13.735], [6.249, 7.375, 17.976], [5.335, 2.662, 20.513], [1.527, 1.357, 18.237], [5.261, 8.32, 16.335], [4.511, 4.547, 15.711], [10.464, 0.661, 15.342], [5.008, 6.414, 20.314], [1.971, 7.798, 16.708], [9.968, 8.673, 17.474], [6.474, 5.369, 15.413], [7.423, 9.295, 16.281], [8.819, 4.342, 16.853], [8.262, 0.902, 12.507], [8.709, 1.671, 10.616], [10.127, 7.738, 19.454], [9.657, 4.796, 14.475], [1.02, 5.198, 16.547], [7.679, 3.614, 14.685]]}, "structure_after_r2SCAN": {"cell_angstrom": [10.5, 10.5, 30.0], "elements": "O O O Si O O O Si Si Si O O O O Si O O O O O O O O O O Si Si O O O Si Si O Si O O Si O O O Si Si Si O Si O O Si O O O O O O O O Si O Si O O Si Si O Si O Si Si O Si O O O Hf O O Hf O O Hf O O O Hf O O Hf Hf Hf O O Hf Hf O O O Hf Hf O O O O O O O Hf O Hf Hf Hf O O O O O O O Hf O O Hf O O Hf O Hf O O O Hf Hf O Hf O O O O O O O O Hf Hf O O Tb O O O Tb Tb Tb O Tb O O O O Tb O Tb O O Tb", "tags": "10011101101011011000001010011010111000100000101001110010001011000011011122122111111212222111221121222212211112121222111122112111111121211222212111111111111111111111", "positions_angstrom": [[9.296, 1.668, 16.919], [8.244, 7.063, 5.448], [1.873, 1.411, 7.267], [3.209, 4.209, 12.251], [0.88, 7.306, 12.755], [2.286, 6.458, 10.514], [1.326, 9.439, 7.536], [7.154, 6.424, 11.056], [9.874, 2.599, 9.923], [7.905, 9.722, 8.743], [6.995, 2.629, 12.63], [9.821, 8.393, 6.726], [8.478, 6.995, 11.676], [3.019, 5.732, 12.81], [4.308, 3.884, 6.656], [2.522, 0.685, 11.966], [5.69, 3.233, 10.355], [9.495, 9.501, 9.073], [7.973, 9.884, 5.532], [5.726, 4.216, 5.933], [7.394, 2.097, 5.8], [3.8, 10.243, 7.761], [0.208, 1.424, 13.029], [7.485, 3.846, 7.849], [7.324, 5.882, 9.547], [7.238, 3.66, 6.236], [0.405, 1.994, 7.016], [2.15, 3.153, 12.834], [4.051, 1.672, 18.609], [1.698, 5.361, 8.003], [6.231, 9.18, 11.368], [2.68, 9.256, 8.384], [3.281, 4.037, 10.65], [3.22, 9.844, 11.362], [0.843, 2.493, 10.677], [7.784, 0.582, 7.862], [1.443, 4.853, 6.472], [3.001, 4.612, 5.962], [4.702, 3.838, 12.836], [8.394, 4.509, 5.458], [8.338, 4.94, 8.707], [3.43, 1.327, 7.656], [1.965, 6.646, 8.942], [0.536, 7.417, 8.999], [10.414, 5.198, 15.708], [4.382, 4.26, 8.26], [9.322, 4.156, 9.757], [0.031, 8.687, 8.129], [7.431, 8.528, 7.704], [2.48, 9.66, 9.934], [4.827, 10.018, 11.318], [7.093, 9.521, 12.694], [0.649, 3.451, 6.379], [0.347, 5.81, 5.669], [7.06, 9.746, 10.085], [4.195, 2.248, 6.569], [9.213, 5.822, 5.984], [9.158, 5.789, 7.611], [6.032, 3.618, 11.864], [9.852, 1.128, 6.136], [6.748, 5.096, 11.991], [9.08, 9.329, 15.806], [8.248, 0.815, 6.308], [3.086, 7.684, 8.323], [8.273, 8.459, 6.289], [10.147, 2.132, 8.411], [2.26, 7.025, 12.046], [4.277, 3.359, 9.578], [3.798, 1.894, 9.128], [1.404, 1.886, 12.073], [3.063, 8.44, 12.176], [5.985, 7.563, 11.148], [9.445, 1.928, 21.81], [5.522, 10.765, 22.511], [2.067, 8.134, 18.363], [4.248, 3.622, 23.708], [5.721, 7.086, 22.198], [5.776, 10.154, 20.255], [10.666, 6.593, 20.102], [9.271, 5.214, 19.311], [0.693, 4.752, 18.544], [5.408, 0.943, 15.697], [3.56, 3.385, 16.044], [3.141, 8.648, 23.455], [9.652, 9.805, 14.33], [1.353, 5.298, 22.015], [5.615, 3.552, 22.168], [8.075, 1.886, 23.346], [0.684, 7.295, 21.998], [7.022, 1.671, 18.198], [9.859, 8.849, 21.288], [5.72, 1.583, 19.602], [2.901, 5.301, 23.318], [3.702, 10.603, 23.903], [7.307, 5.353, 18.776], [7.481, 7.8, 21.172], [0.283, 3.496, 22.275], [2.019, 4.119, 17.07], [6.32, 9.034, 23.0], [7.17, 6.873, 23.696], [4.107, 5.206, 21.672], [6.635, 5.271, 21.791], [5.453, 5.68, 17.188], [9.035, 10.407, 23.308], [1.447, 9.243, 22.545], [3.628, 1.266, 16.542], [1.716, 3.354, 20.535], [3.517, 8.644, 19.699], [5.345, 5.336, 19.126], [8.296, 8.507, 22.87], [8.582, 2.08, 14.548], [9.444, 3.555, 23.828], [8.437, 10.051, 19.262], [1.77, 3.631, 23.88], [1.871, 7.057, 23.759], [1.425, 1.64, 22.34], [6.602, 3.555, 15.659], [7.451, 6.423, 16.862], [4.072, 7.554, 15.361], [9.299, 4.792, 21.486], [10.532, 10.736, 21.747], [4.175, 8.676, 21.797], [0.301, 11.179, 19.732], [9.079, 1.46, 18.778], [6.459, 0.942, 24.086], [7.119, 8.586, 19.346], [2.7, 10.337, 20.166], [3.97, 9.751, 17.246], [0.501, 3.65, 15.718], [7.285, 1.765, 16.085], [1.95, 5.375, 19.982], [8.665, 7.772, 15.665], [8.207, 5.199, 23.193], [3.33, 4.946, 18.585], [6.738, 1.824, 21.782], [2.456, 7.261, 20.758], [2.258, 10.81, 15.499], [6.969, 3.638, 23.676], [9.6, 6.932, 23.206], [4.125, 1.826, 21.832], [4.326, 6.914, 23.717], [2.188, 1.656, 19.58], [3.0, 2.022, 23.479], [8.682, 7.387, 18.578], [9.082, 3.264, 19.39], [9.425, 7.6, 13.425], [6.468, 8.154, 17.486], [5.547, 3.514, 20.057], [1.756, 2.126, 17.667], [5.587, 9.15, 15.784], [4.763, 5.385, 15.175], [10.767, 1.388, 15.277], [5.253, 7.271, 19.844], [2.318, 8.546, 16.23], [10.355, 9.49, 16.831], [6.816, 6.087, 14.918], [7.696, 10.16, 16.034], [9.193, 5.264, 16.822], [8.457, 0.858, 12.648], [8.864, 1.695, 10.739], [10.413, 8.656, 18.954], [9.736, 5.506, 14.276], [1.318, 5.964, 16.115], [7.901, 4.224, 14.074]]}, "notes_on_the_results": {"known_limit": "Where our DFT code holds a lanthanide's 4f shell in the core, it uses pslibrary's PAW files with an added f projector. That projector was set by agreement with VASP, so a repeat in VASP isn't wholly independent. "}, "run_times": ["melt and quench of 2 cells with the learned potential PET-MAD, 64 runs (164 atoms): 2,140 to 5,360 s each on 4 vCPUs (AMD EPYC, Intel Xeon).", "r²SCAN relaxation in our DFT code, 128 runs (164 atoms): 125 to 1,209 s each on 16 vCPUs (AMD EPYC, Intel Xeon).", "HSE06 single point in our DFT code, 4 runs (164 atoms): 485 to 1,834 s each on 16 vCPUs (AMD EPYC, Intel Xeon)."]}